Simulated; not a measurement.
{"formula": "Ca2LaInO", "space_group": "P4/mmm", "property": "relaxed structure and formation energy", "method": {"name": "r²SCAN", "program": "dft", "known_error": "On compounds other than oxides and halides in our tests, it missed measured formation enthalpies by 0.06 eV per atom and volumes by 1.6% on average. Its competing phases and elements may have used any of our builds. Put on one zero, their energies agreed within 0.13 meV per atom in nine of ten, but about one magnetic run in fifty ended in another state."}, "notes": ["A learned potential took the relaxation's first steps, and DFT finished it. No distortion of lower symmetry was looked for, except any that an order of spins or orbitals brings, so the crystal may be unstable against one.", "The hull is built from a list of measured and predicted phases of these elements, in the same method. Most of those were relaxed by a learned potential and then loosely by DFT, which in a few left the potential's cell as it was.", "Our list of phases has no other structure of this formula, so none was compared."], "caution": "Some of these results are doubtful; see the notes after them.", "structure": {"cell": {"a": 4.887, "c": 5.078}, "sites": [["Ca", "2e", 0, 0.5, 0.5], ["La", "1a", 0, 0, 0], ["In", "1c", 0.5, 0.5, 0], ["O", "1b", 0, 0, 0.5]], "relaxed_in": "r²SCAN", "before_relaxation": {"source": "a calculated one from the Alexandria database", "space_group": "P4/mmm", "cell": {"a": 4.922, "c": 5.077}, "sites": [["Ca", "2e", 0, 0.5, 0.5], ["La", "1a", 0, 0, 0], ["In", "1c", 0.5, 0.5, 0], ["O", "1b", 0, 0, 0.5]]}}, "values": {"formation_energy_eV_per_atom": -1.606, "energy_above_hull_meV_per_atom": 23, "cohesive_energy_eV_per_atom": 4.27, "band_gap_eV": 0.0, "states_at_fermi_level_per_eV_per_atom": 0.14, "unenhanced_sommerfeld_coefficient_mJ_per_K2_per_mol_of_atoms": 0.33, "density_g_per_cm3": 4.79, "volume_Å3_per_atom": 24.26, "magnetic_order": "none", "dimensions_of_bonding": 3, "is_polar": false, "nearest_neighbours_Å": {"Ca–O": 2.44, "La–O": 2.54, "La–In": 3.46}, "neighbours": {"Ca": "2 O at 2.44 Å (180° apart), 4 Ca at 3.46 Å, 4 La at 3.52 Å and 4 In at 3.52 Å", "La": "2 O at 2.54 Å (180° apart) and 4 In at 3.46 Å", "In": "4 La at 3.46 Å and 8 Ca at 3.52 Å [cuboctahedron]", "O": "4 Ca at 2.44 Å and 2 La at 2.54 Å [OCa₄La₂ octahedron]"}, "lowest_mixture_of_other_formulas": [{"formula": "CaLaIn", "space_group": "P6_3/mmc", "share_of_atoms": 0.6, "formation_energy_eV_per_atom": -0.569, "structure_is_from": "OQMD"}, {"formula": "CaO", "space_group": "Fm-3m", "share_of_atoms": 0.4, "formation_energy_eV_per_atom": -3.219, "structure_is_from": "the Materials Project"}], "energy_above_that_mixture_meV_per_atom": 23}, "notes_on_the_results": {"notes": ["The states at the Fermi level are averaged over about 0.1 eV. Its bands overlap so little that this average may be what gives it most of them, so they and the Sommerfeld coefficient are only rough.", "The formation energy is relative to fcc Ca, double hcp La, tetragonal In and O₂ molecules.", "No moments survive from a start with parallel spins.", "It has no gap, as the valence and conduction bands overlap, by at least 0.14 eV.", "Its bands, in r²SCAN, touch or overlap only slightly, and that functional can close a real gap."]}, "run_times": {"relaxation_and_ground_state": ["The learned potential PET-MAD, first guess at the structure, which DFT may not use (5 atoms): 17 s on 4 vCPUs (AMD EPYC).", "r²SCAN single point, 4 runs (5 atoms): from 6 s (250 k-points, light settings) to 10 s (686 k-points) on 4 vCPUs (AMD EPYC), summing to 33 s.", "r²SCAN relaxation (5 atoms, 320 k-points, 4 steps): 11 s on 4 vCPUs (AMD EPYC).", "r²SCAN single point with band energies, 3 runs (5 atoms, 360 k-points): from 8 s (bands at 6 k-points) to 10 s (bands at 186 k-points) on 4 vCPUs (AMD EPYC), summing to 27 s.", "r²SCAN single point with band energies (5 atoms, 360 k-points, bands at 560 k-points): 8 s on 16 vCPUs (AMD EPYC).", "Together these used 8.0 vCPU-minutes."]}}